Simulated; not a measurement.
{"formula": "Ba3Ti2MoO9", "space_group": "C2/m", "property": "phonon spectrum", "method": {"name": "harmonic phonons by finite displacements in r²SCAN+U", "program": "The DFT code for the forces and phonopy 4.13 for the interpolation, with our own scripts for the force constants and sums", "known_error": "In our tests of r²SCAN on magnetic insulators, mostly with a U, the highest optical frequency at Γ, without any longitudinal shift, was typically 1% from the measured one and at worst 35% (17 crystals), and the entropy, which lacks the spins' part, up to 22% too low (4)."}, "notes": ["The force constants are from frozen waves at 8 distinct wavevectors, on a superlattice that is at least 11 Å across.", "Its magnetic state has less symmetry than its space group, as has any distortion that comes with it, which can split modes, and where it makes two kinds of one named point, the softer is listed.", "The LO–TO splitting is from Born charges and ε∞ found by perturbation theory with PBEsol+U, on the crystal as relaxed in PBEsol+U, with a U of 4.38 eV on Mo, so the longitudinal modes and the highest frequency are less sure than the rest.", "The sums over the modes are given whether or not the crystal survives to each temperature, and leave out anharmonicity, thermal expansion and the spins' part.", "An instability between the calculated wavevectors could be missed, as could a weak one to a uniform strain.", "The Debye temperature is that of a Debye spectrum with the same mean frequency, and can lie far from the usual one, which rests on the sound waves.", "The dispersion's lines are in the reciprocal axes of the conventional cell, and run from Γ up to the wave that doubles the primitive cell. A point with * is interpolated, which is least sure for the lowest branches, and can make a real mode imaginary. At ζ = 0 the longitudinal modes have their shift for that direction. The moments make some equivalent directions unlike. Each line is only one of those, and its indices don't say which.", "Wavevectors q are in the reciprocal axes of the conventional cell.", "The remaining notes are on the crystal's structure and ground state.", "The gap in r²SCAN+U may be too narrow, but a U on Mo or W can also open a gap in a crystal that is really a metal.", "r²SCAN+U can choose the wrong magnetic order, or give one to a crystal that really has none.", "With a U, an order of the d orbitals can distort a crystal far more than it really does."], "caution": "Some of these results are doubtful; see the notes after them.", "structure": {"cell": {"a": 9.897, "b": 5.672, "c": 6.98, "beta": 90.66}, "sites": [["Ba", "2a", 0, 0, 0], ["Ba", "4i", 0.3334, 0, 0.6683], ["Ti", "4i", 0.3314, 0, 0.1642], ["Mo", "2c", 0, 0, 0.5], ["O", "2b", 0, 0.5, 0], ["O", "4e", 0.25, 0.25, 0], ["O", "4i", 0.1735, 0, 0.3262], ["O", "8j", 0.0825, 0.2515, 0.6687]], "relaxed_in": "r²SCAN+U (U = 1.4 eV on Ti and 2.7 eV on Mo)", "starting_structure": "a calculated one from the Alexandria database"}, "values": {"has_imaginary_modes": false, "highest_frequency_cm-1": 750, "optical_frequencies_at_gamma_cm-1": [73, 84, 105, 110, 116, 118, 122, 122, 160, 161, 166, 177, 205, 208, 213, 213, 217, 220, 287, 294, 300, 311, 312, 319, 328, 332, 361, 366, 401, 403, 413, 419, 433, 450, 452, 471, 485, 487, 490, 541, 732, 733], "frequencies_at_zone_boundary_cm-1": {"q = (0, 0, 1/2)": [72, 77, 79, 82, 112, 115, 129, 129, 131, 171, 174, 175, 180, 183, 186, 187, 191, 198, 206, 210, 231, 274, 294, 313, 320, 328, 339, 354, 359, 361, 366, 403, 411, 424, 426, 447, 460, 476, 477, 480, 495, 542, 680, 692, 750], "q = (1, 0, 1/2)": [74, 94, 100, 101, 105, 107, 110, 111, 113, 120, 150, 182, 183, 204, 212, 212, 219, 242, 246, 248, 249, 265, 281, 283, 319, 324, 329, 339, 342, 374, 377, 389, 390, 430, 430, 437, 456, 474, 483, 487, 497, 513, 654, 725, 729], "q = (1, 0, 0)": [88, 94, 94, 103, 108, 108, 108, 110, 111, 158, 179, 186, 190, 211, 212, 226, 232, 234, 241, 259, 274, 279, 280, 294, 295, 307, 336, 344, 353, 364, 379, 380, 391, 407, 429, 466, 470, 485, 486, 487, 488, 499, 683, 692, 738], "q = (1/2, 1/2, 0)": [88, 89, 100, 102, 104, 106, 107, 108, 111, 121, 184, 185, 197, 208, 214, 220, 225, 240, 256, 264, 269, 277, 290, 293, 313, 320, 344, 348, 360, 363, 372, 393, 399, 424, 431, 450, 459, 467, 472, 483, 501, 534, 703, 706, 713], "q = (1/2, 1/2, 1/2)": [96, 100, 101, 104, 105, 108, 110, 111, 116, 151, 153, 197, 201, 208, 213, 220, 230, 234, 247, 249, 253, 266, 282, 308, 320, 325, 331, 332, 349, 361, 377, 392, 406, 419, 428, 451, 455, 457, 466, 473, 527, 535, 684, 711, 713]}, "dispersion_cm-1": {"(ζ, 0, 0)": {"ζ = 0": [0, 0, 0, 73, 98, 110, 116, 117, 119, 122, 153, 160, 162, 171, 205, 208, 210, 213, 217, 220, 287, 293, 300, 311, 312, 315, 328, 332, 361, 366, 389, 401, 411, 413, 419, 442, 450, 458, 482, 485, 490, 541, 631, 732, 733], "ζ = 1/2*": [56, 58, 100, 102, 105, 108, 112, 116, 116, 134, 164, 168, 180, 196, 198, 216, 225, 233, 239, 246, 265, 271, 280, 294, 301, 314, 331, 341, 355, 380, 380, 392, 403, 419, 423, 453, 456, 476, 483, 483, 492, 519, 650, 720, 735], "ζ = 1": [88, 94, 94, 103, 108, 108, 108, 110, 111, 158, 179, 186, 190, 211, 212, 226, 232, 234, 241, 259, 274, 279, 280, 294, 295, 307, 336, 344, 353, 364, 379, 380, 391, 407, 429, 466, 470, 485, 486, 487, 488, 499, 683, 692, 738]}, "(0, ζ, 0)": {"ζ = 0": [0, 0, 0, 84, 105, 110, 116, 117, 119, 122, 159, 161, 166, 177, 204, 208, 213, 213, 217, 218, 286, 294, 300, 307, 312, 319, 328, 332, 361, 366, 401, 403, 413, 413, 433, 450, 452, 452, 471, 487, 490, 541, 642, 732, 733], "ζ = 1/2*": [78, 93, 99, 103, 104, 105, 109, 112, 122, 136, 155, 176, 206, 215, 216, 226, 231, 255, 256, 258, 259, 266, 287, 293, 310, 327, 339, 344, 358, 376, 385, 388, 396, 423, 433, 441, 453, 470, 477, 487, 499, 525, 705, 706, 717], "ζ = 1": [88, 94, 94, 103, 108, 108, 108, 110, 111, 158, 179, 186, 190, 211, 212, 226, 232, 234, 241, 259, 274, 279, 280, 294, 295, 307, 336, 344, 353, 364, 379, 380, 391, 407, 429, 466, 470, 485, 486, 487, 488, 499, 683, 692, 738]}, "(0, 0, ζ)": {"ζ = 0": [0, 0, 0, 73, 104, 110, 116, 117, 117, 122, 140, 160, 161, 168, 205, 208, 213, 213, 217, 220, 287, 290, 296, 311, 312, 319, 328, 332, 361, 366, 401, 401, 413, 419, 432, 438, 450, 463, 481, 485, 490, 541, 632, 732, 733], "ζ = 1/4*": [44, 45, 80, 97, 99, 109, 124, 124, 127, 135, 160, 166, 168, 173, 185, 188, 190, 210, 216, 246, 259, 274, 301, 302, 312, 320, 347, 347, 361, 361, 376, 409, 412, 421, 426, 442, 453, 473, 479, 482, 493, 542, 650, 715, 745], "ζ = 1/2": [72, 77, 79, 82, 112, 115, 129, 129, 131, 171, 174, 175, 180, 183, 186, 187, 191, 198, 206, 210, 231, 274, 294, 313, 320, 328, 339, 354, 359, 361, 366, 403, 411, 424, 426, 447, 460, 476, 477, 480, 495, 542, 680, 692, 750]}}, "density_of_states": {"bin_width_cm-1": 40, "percent_of_modes": [0, 2, 16, 4, 7, 11, 8, 8, 8, 6, 7, 8, 6, 2, 0, 0, 1, 3, 2]}, "mean_frequency_cm-1": 307, "mean_frequency_by_element_cm-1": {"Ba": 118, "Ti": 281, "Mo": 242, "O": 383}, "debye_temperature_of_the_mean_frequency_K": 589, "widest_gap_cm-1": 79, "branch_groups": [{"branches": 42, "range_cm-1": [0, 543], "kinetic_energy_percent": {"O": 58, "Ba": 21, "Ti": 14}}, {"branches": 3, "range_cm-1": [622, 750], "kinetic_energy_percent": {"O": 95}}], "zero_point_energy_meV_per_atom": 57.1, "vibrational_free_energy_meV_per_atom": {"50 K": 57, "100 K": 55, "200 K": 45, "298 K": 26, "600 K": -69, "1000 K": -251}, "vibrational_entropy_J_per_K_mol_atoms": {"50 K": 1.3, "100 K": 5.4, "200 K": 14.4, "298 K": 21.9, "600 K": 37.4, "1000 K": 49.7}, "isochoric_heat_capacity_J_per_K_mol_atoms": {"50 K": 3.3, "100 K": 9.1, "200 K": 16.8, "298 K": 20.3, "600 K": 23.6, "1000 K": 24.4}, "isochoric_specific_heat_at_298_K_J_per_g_K": 0.408, "mean_on_site_force_constant_N_per_m": {"Ba": 131, "Ti": 272, "Mo": 396, "O": 159}, "rms_displacement_along_one_axis_at_298_K_Å": {"Ba": 0.071, "Ti": 0.07, "Mo": 0.052, "O": 0.077}, "rms_displacement_along_one_axis_at_0_K_Å": {"Ba": 0.034, "Ti": 0.041, "Mo": 0.03, "O": 0.057}, "rms_displacement_by_axis_at_298_K_Å": {"Ba": {"a": 0.07, "b": 0.071, "c": 0.071}, "Ti": {"a": 0.068, "b": 0.073, "c": 0.068}, "Mo": {"a": 0.051, "b": 0.053, "c": 0.051}, "O": {"a": 0.078, "b": 0.077, "c": 0.077}}}, "ground_state": {"method": "r²SCAN+U", "program": "dft", "energy_above_hull_meV_per_atom": 4, "magnetic_order": "antiferromagnetic"}, "notes_on_the_results": {"notes": ["The optical frequencies at Γ are without the shift of the longitudinal modes, which takes none above the highest.", "The zone's boundary is listed only where a wave doubles the cell. The softest mode there has 77% of its kinetic energy on Ba and 19% on Ti, and moves the atoms mostly along b. Ba moves furthest.", "The forces are those of its calculated antiferromagnetic order at 0 K.", "Its d or f orbitals are ordered, and how its modes split depends on which of their states the search found.", "The remaining notes are on the crystal's structure and ground state.", "The crystal's relaxation began in space group P-3m1 with 15 atoms in the primitive cell, and didn't keep that symmetry."]}, "run_times": {"this_property": ["r²SCAN+U single point, 234 runs (spin-polarised): from 63 s (30 atoms, 192 k-points) to 4.3 min (60 atoms, 96 k-points) on 16 vCPUs (AMD EPYC), summing to 9.8 h.", "PBEsol+U single point, 5 runs (30 atoms, 24 k-points, spin-polarised): 19 to 26 s each on 4 vCPUs (AMD EPYC), summing to 1.9 min.", "PBEsol+U single point, 2 runs (30 atoms, spin-polarised): 31 s (120 k-points) and 34 s (144 k-points) on 16 vCPUs (AMD EPYC).", "PBEsol+U search for the lowest filling of the orbitals (30 atoms, 8 k-points, spin-polarised, light settings): 82 s on 4 vCPUs (AMD EPYC).", "PBEsol+U relaxation (30 atoms, 60 k-points, spin-polarised, 8 steps): 37 s on 16 vCPUs (AMD EPYC).", "PBEsol+U single point with band energies, 4 runs (30 atoms, 120 k-points, spin-polarised): from 30 s (bands at 22 k-points) to 87 s (bands at 208 k-points) on 16 vCPUs (AMD EPYC), summing to 3.2 min.", "PBEsol+U DFPT permittivity and Born charges with their ground state (30 atoms, 120 k-points, 288-point k-mesh for the field's response in a reduced basis, spin-polarised): 8.0 min on 32 vCPUs (AMD EPYC).", "phonopy, phonon spectrum and thermal properties from given force constants (15 atoms): 5 s on 4 vCPUs (AMD EPYC).", "phonopy, phonon density of states from given force constants (15 atoms): 3 s on 4 vCPUs (AMD EPYC).", "phonopy, phonon dispersion from given force constants (15 atoms): 2 s on 4 vCPUs (AMD EPYC).", "Together these used 163 vCPU-hours."]}}